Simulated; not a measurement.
{"material": "amorphous Sc₀.₆Mg₀.₄O₁.₃ on GaN", "family": "amorphous insulators on GaN and silicon carbide", "design": {"channel": "GaN", "host": "Sc", "guest": "Mg", "share": 0.4, "nitrogen": 0}, "what": "one cell of amorphous Sc₀.₆Mg₀.₄O₁.₃", "formula": "Mg20Sc30O65", "method": "Quenched from the melt with the learned potential PET-MAD, which also gave the vibrations, and relaxed with its cell in r²SCAN (our DFT code). The gap with vibrations is from one snapshot, so its difference from the gap at rest is noisy. A gap is at Γ. It passes over one filled level for every 20 anions, and up to as many empty ones that are spread over fewer than ten atoms. The optical permittivity is from r²SCAN in VASP.", "check_against_measurements": {"summary": "Barriers for holes were compared with 18 photoemission values from three groups, mostly of simple oxides on GaN. A change of insulator within one group's values was 0.63 eV off, against 1.03 eV for predicting no change, but among the metal oxides alone it was hardly better than predicting no change. Barriers for electrons failed the same check (1.6 eV off, no better than no change), and oxynitrides, the interface's own dipole and the other properties are unchecked.", "properties": {"barrier for holes": {"bar": "missed, with an error in a change of 0.63 eV, where 0.5 was allowed and predicting no change gives 1.03", "least_change_taken_as_resolved": "0.65 eV"}}, "failed": {"barrier for electrons": "an error in a change of 1.63 eV, against a bar of 0.50 and 1.60 for predicting no change"}}, "known_limit": "Against 12 measured cases on GaN and SiC, ten of this method's conduction edges were within about 0.8 eV, as often high as low. MgO's was about 3 eV too low, and that of an oxide of Al and Ti 1.5 eV too high. So a change in the barrier for electrons between insulators was no better than predicting none.", "caveats": ["By our own rule, a cell is partly crystallised if its cations' strongest Bragg peak is over half a perfect crystal's. Glassy ones have 0.15 to 0.4 of it, and some lie between.", "The hybrid's gaps of these glasses can miss those of real films by about 2 eV either way. Silica's is 9.9 eV against a measured 8.9 (Afanas'ev and Stesmans, 2000), and MgO's barriers on GaN are 2.3 eV for holes and 0.1 for electrons, against a measured 1.2 and 2.8 (Supardan and colleagues, 2019)."], "quench_ps": 14.4, "partly_crystallised": false, "density_g_cm3": 3.389, "optical_permittivity_zz": 3.674, "gap_ev": {"r2scan": 4.278, "hse06": 5.341, "dielectric_dependent_pbe0": 6.29, "dielectric_dependent_pbe0_with_vibrations": 6.013}, "cations": {"Mg": {"anions_around": 4.8, "median_bond_angstrom": 2.04}, "Sc": {"anions_around": 5.767, "median_bond_angstrom": 2.093}}, "largest_force_left_ev_angstrom": 0.049, "structure_from_learned_potential": {"lattice_angstrom": [[11.225, 0.0, 0.0], [0.0, 11.225, 0.0], [0.0, 0.0, 11.225]], "sites_fractional": [["Sc", 0.4547, 0.491, 0.741], ["Mg", 0.7705, 0.753, 0.0087], ["Mg", 0.9749, 0.6322, 0.6051], ["Mg", 0.4615, 0.0345, 0.4456], ["Sc", 0.6074, 0.8628, 0.1792], ["O", 0.8884, 0.0982, 0.2029], ["O", 0.9428, 0.7443, 0.2566], ["O", 0.19, 0.1254, 0.9786], ["Sc", 0.9389, 0.636, 0.8517], ["Sc", 0.5086, 0.5688, 0.0029], ["O", 0.5662, 0.422, 0.1004], ["O", 0.4772, 0.9023, 0.5656], ["Mg", 0.4945, 0.7929, 0.9086], ["O", 0.8135, 0.0195, 0.7013], ["O", 0.2751, 0.8032, 0.6909], ["O", 0.8883, 0.4504, 0.8823], ["O", 0.8934, 0.0838, 0.9551], ["O", 0.9945, 0.8101, 0.5598], ["O", 0.0857, 0.5265, 0.1623], ["Mg", 0.6331, 0.9905, 0.6714], ["O", 0.9719, 0.3034, 0.0896], ["Sc", 0.2045, 0.9249, 0.9826], ["Mg", 0.7111, 0.2126, 0.4668], ["Mg", 0.5467, 0.53, 0.4899], ["Sc", 0.1997, 0.9288, 0.2719], ["Sc", 0.8744, 0.9458, 0.5504], ["Sc", 0.2397, 0.6579, 0.8026], ["O", 0.7255, 0.8356, 0.5598], ["O", 0.972, 0.2348, 0.7824], ["Mg", 0.0636, 0.725, 0.1233], ["O", 0.6098, 0.4864, 0.8725], ["Sc", 0.9238, 0.9184, 0.2204], ["Sc", 0.4004, 0.3966, 0.1605], ["O", 0.5881, 0.1282, 0.5553], ["O", 0.4158, 0.2326, 0.257], ["O", 0.8114, 0.4783, 0.1959], ["O", 0.5823, 0.8431, 0.7736], ["Sc", 0.5864, 0.8084, 0.4403], ["O", 0.449, 0.6823, 0.4351], ["Sc", 0.5919, 0.3155, 0.9328], ["O", 0.4516, 0.3141, 0.8027], ["Sc", 0.0575, 0.3939, 0.775], ["O", 0.9459, 0.5943, 0.4373], ["Mg", 0.8632, 0.2646, 0.9265], ["Sc", 0.7385, 0.4468, 0.7324], ["O", 0.3641, 0.5802, 0.1564], ["O", 0.3736, 0.9154, 0.9123], ["O", 0.284, 0.9375, 0.4273], ["O", 0.8376, 0.0894, 0.4562], ["Sc", 0.9366, 0.4815, 0.0643], ["Sc", 0.9994, 0.1294, 0.3942], ["O", 0.2344, 0.3365, 0.1128], ["O", 0.2891, 0.5308, 0.6913], ["O", 0.7771, 0.8891, 0.1142], ["O", 0.0398, 0.4583, 0.61], ["O", 0.5492, 0.9407, 0.3281], ["Mg", 0.0291, 0.1271, 0.0765], ["Sc", 0.3031, 0.2928, 0.9174], ["O", 0.0677, 0.686, 0.7461], ["O", 0.1896, 0.7276, 0.9883], ["O", 0.8248, 0.7874, 0.8457], ["O", 0.0312, 0.9434, 0.3625], ["O", 0.4177, 0.6458, 0.8645], ["O", 0.6001, 0.5758, 0.6558], ["O", 0.3587, 0.1711, 0.4968], ["Sc", 0.2867, 0.1549, 0.1449], ["Sc", 0.3152, 0.6138, 0.3281], ["O", 0.5933, 0.7319, 0.039], ["Mg", 0.9, 0.9521, 0.8414], ["Sc", 0.1085, 0.3565, 0.2439], ["Mg", 0.8273, 0.1959, 0.692], ["O", 0.2862, 0.0689, 0.6971], ["O", 0.6815, 0.7452, 0.2979], ["O", 0.0637, 0.92, 0.1108], ["Sc", 0.3829, 0.3254, 0.4179], ["O", 0.9171, 0.6592, 0.0285], ["O", 0.9647, 0.3092, 0.3539], ["Mg", 0.1068, 0.845, 0.6889], ["Sc", 0.6464, 0.4301, 0.2674], ["Mg", 0.1966, 0.501, 0.5462], ["Sc", 0.7652, 0.0662, 0.0685], ["O", 0.2348, 0.4278, 0.3767], ["O", 0.3028, 0.9789, 0.1375], ["O", 0.4623, 0.3856, 0.5694], ["Sc", 0.1188, 0.125, 0.7598], ["O", 0.703, 0.5183, 0.4093], ["O", 0.1992, 0.2875, 0.7765], ["O", 0.5152, 0.0749, 0.7809], ["O", 0.0782, 0.9533, 0.8219], ["O", 0.7155, 0.2379, 0.057], ["O", 0.118, 0.5108, 0.9012], ["O", 0.065, 0.0975, 0.5671], ["Mg", 0.23, 0.0645, 0.5312], ["Mg", 0.3309, 0.7882, 0.5228], ["Mg", 0.4747, 0.0537, 0.9523], ["Sc", 0.2213, 0.5492, 0.0414], ["O", 0.4395, 0.2117, 0.0234], ["O", 0.5859, 0.0243, 0.0857], ["O", 0.3659, 0.4508, 0.9718], ["O", 0.6799, 0.2597, 0.2994], ["O", 0.1908, 0.7497, 0.2626], ["O", 0.8348, 0.5982, 0.7027], ["O", 0.1404, 0.1559, 0.2553], ["Mg", 0.8424, 0.2745, 0.2143], ["Mg", 0.5658, 0.184, 0.1728], ["O", 0.2048, 0.6604, 0.4742], ["O", 0.7903, 0.3326, 0.5846], ["Mg", 0.9125, 0.4191, 0.4872], ["Sc", 0.6998, 0.7293, 0.706], ["Sc", 0.4535, 0.2015, 0.6583], ["Sc", 0.0582, 0.7408, 0.3988], ["Sc", 0.8166, 0.624, 0.3158], ["Sc", 0.3983, 0.9343, 0.7302], ["O", 0.4742, 0.4578, 0.3284], ["O", 0.7221, 0.2789, 0.8134]]}, "structure_after_r2scan": {"lattice_angstrom": [[11.13, -0.081, -0.098], [-0.081, 11.243, -0.202], [-0.098, -0.202, 11.261]], "sites_fractional": [["Sc", 0.4539, 0.4865, 0.7387], ["Mg", 0.7708, 0.7544, 0.0071], ["Mg", 0.9727, 0.636, 0.6044], ["Mg", 0.4581, 0.0292, 0.4482], ["Sc", 0.6057, 0.8622, 0.1795], ["O", 0.8895, 0.1002, 0.2054], ["O", 0.9435, 0.7471, 0.2586], ["O", 0.1892, 0.1245, 0.9793], ["Sc", 0.9436, 0.6357, 0.8525], ["Sc", 0.5099, 0.5668, 0.005], ["O", 0.5671, 0.4231, 0.1033], ["O", 0.4808, 0.9034, 0.5688], ["Mg", 0.4926, 0.7894, 0.9051], ["O", 0.8157, 0.02, 0.7003], ["O", 0.2793, 0.7999, 0.6921], ["O", 0.8887, 0.4504, 0.8803], ["O", 0.8932, 0.0813, 0.9574], ["O", 0.9983, 0.815, 0.5594], ["O", 0.0868, 0.5281, 0.1563], ["Mg", 0.6331, 0.9872, 0.6696], ["O", 0.9703, 0.305, 0.089], ["Sc", 0.2036, 0.9225, 0.9822], ["Mg", 0.7079, 0.21, 0.4644], ["Mg", 0.5516, 0.5289, 0.4946], ["Sc", 0.2029, 0.9267, 0.2711], ["Sc", 0.8801, 0.9515, 0.5493], ["Sc", 0.2401, 0.6543, 0.7981], ["O", 0.7288, 0.8335, 0.5601], ["O", 0.9689, 0.233, 0.7826], ["Mg", 0.0641, 0.7242, 0.1255], ["O", 0.6095, 0.4837, 0.8752], ["Sc", 0.9258, 0.9194, 0.2212], ["Sc", 0.4001, 0.3991, 0.1622], ["O", 0.5895, 0.1263, 0.5569], ["O", 0.4162, 0.2359, 0.2554], ["O", 0.8111, 0.4797, 0.1971], ["O", 0.5836, 0.8423, 0.7753], ["Sc", 0.5888, 0.8072, 0.439], ["O", 0.4525, 0.6808, 0.4391], ["Sc", 0.5915, 0.3135, 0.9321], ["O", 0.4487, 0.3133, 0.803], ["Sc", 0.0556, 0.3925, 0.7692], ["O", 0.9503, 0.5985, 0.4351], ["Mg", 0.8635, 0.2594, 0.9262], ["Sc", 0.7387, 0.4457, 0.7364], ["O", 0.3661, 0.5816, 0.1597], ["O", 0.3738, 0.9149, 0.9115], ["O", 0.284, 0.9337, 0.4307], ["O", 0.8353, 0.0882, 0.452], ["Sc", 0.9318, 0.4829, 0.0633], ["Sc", 0.9955, 0.1359, 0.3908], ["O", 0.2341, 0.3354, 0.1121], ["O", 0.2879, 0.5264, 0.6842], ["O", 0.7761, 0.8898, 0.1173], ["O", 0.0344, 0.4592, 0.6071], ["O", 0.5462, 0.9362, 0.33], ["Mg", 0.029, 0.1273, 0.0788], ["Sc", 0.3025, 0.2882, 0.9189], ["O", 0.0681, 0.6901, 0.745], ["O", 0.1894, 0.73, 0.9891], ["O", 0.827, 0.7877, 0.8474], ["O", 0.0364, 0.9505, 0.3623], ["O", 0.4142, 0.6388, 0.8672], ["O", 0.6002, 0.5754, 0.6616], ["O", 0.3557, 0.1701, 0.4948], ["Sc", 0.2846, 0.1559, 0.1441], ["Sc", 0.3164, 0.612, 0.3309], ["O", 0.5924, 0.7327, 0.0364], ["Mg", 0.9003, 0.9513, 0.8394], ["Sc", 0.106, 0.3584, 0.2398], ["Mg", 0.8217, 0.1961, 0.6893], ["O", 0.2852, 0.0682, 0.6954], ["O", 0.6801, 0.7433, 0.2949], ["O", 0.0647, 0.9181, 0.1128], ["Sc", 0.3821, 0.3236, 0.4178], ["O", 0.9154, 0.659, 0.0291], ["O", 0.9622, 0.3133, 0.3525], ["Mg", 0.1116, 0.8448, 0.6907], ["Sc", 0.6472, 0.4313, 0.2712], ["Mg", 0.1891, 0.5025, 0.54], ["Sc", 0.7652, 0.0643, 0.0702], ["O", 0.2352, 0.4283, 0.3744], ["O", 0.3031, 0.9801, 0.1389], ["O", 0.4687, 0.3816, 0.5706], ["Sc", 0.1151, 0.124, 0.759], ["O", 0.7111, 0.5195, 0.4153], ["O", 0.1962, 0.2863, 0.7778], ["O", 0.518, 0.0769, 0.7828], ["O", 0.0787, 0.9539, 0.822], ["O", 0.7153, 0.2355, 0.0565], ["O", 0.1199, 0.5167, 0.8923], ["O", 0.0594, 0.0983, 0.5684], ["Mg", 0.2252, 0.0636, 0.5309], ["Mg", 0.3349, 0.7878, 0.5254], ["Mg", 0.4787, 0.0522, 0.9529], ["Sc", 0.2228, 0.5533, 0.0382], ["O", 0.4413, 0.2108, 0.0224], ["O", 0.5851, 0.0227, 0.0897], ["O", 0.3648, 0.448, 0.9757], ["O", 0.6799, 0.2619, 0.2996], ["O", 0.1932, 0.7487, 0.2632], ["O", 0.8358, 0.597, 0.7035], ["O", 0.1367, 0.1627, 0.2507], ["Mg", 0.8406, 0.2773, 0.2117], ["Mg", 0.5652, 0.1867, 0.1699], ["O", 0.2065, 0.6613, 0.4743], ["O", 0.7869, 0.3325, 0.5858], ["Mg", 0.8994, 0.4252, 0.484], ["Sc", 0.7027, 0.7305, 0.7058], ["Sc", 0.4546, 0.1996, 0.6581], ["Sc", 0.0624, 0.7444, 0.4007], ["Sc", 0.8182, 0.6277, 0.3154], ["Sc", 0.3992, 0.9362, 0.7312], ["O", 0.4752, 0.4582, 0.3333], ["O", 0.7204, 0.2778, 0.8131]]}, "run_times": ["r²SCAN and HSE06 on the channel's crystal in our DFT code (4 atoms): 11 s on 16 vCPUs (Intel Xeon).", "melt, quench and vibrations of the glass with PET-MAD, 6 runs (115 atoms): 2,374 to 2,617 s each on 4 vCPUs (AMD EPYC).", "r²SCAN relaxation of the glass in our DFT code, 6 runs (115 atoms): 91 to 563 s each on 16 vCPUs (AMD EPYC, Intel Xeon).", "levels of the glass in our DFT code, once with HSE06 and twice with dielectric-dependent PBE0, 6 runs (115 atoms): 310 to 725 s each on 16 vCPUs (AMD EPYC, Intel Xeon).", "melt and quench of the insulator on the channel with PET-MAD, 10 runs (292 atoms): 1,221 to 3,760 s each on 16 vCPUs (AMD EPYC).", "r²SCAN relaxation of the stack in our DFT code, 10 runs (382 atoms): 270 to 873 s each on 16 vCPUs (AMD EPYC, Intel Xeon)."]}